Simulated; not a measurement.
{"formula": "CaYPdAg", "space_group": "F-43m", "property": "optical response and colour of a metal", "method": {"name": "r²SCAN", "program": "dft", "known_error": "In our tests on 21 metals, its reflectance near 633 nm missed the measured one by 4 percentage points in the median, but by 19 to 28 in copper, TiN and AuAl₂, and in an earlier test by 38 in VN."}, "notes": ["The spectrum is that of independent particles, without local fields or spin–orbit coupling. The free electrons' damping isn't calculated, but taken as 0.1 eV. The transitions between bands are smeared by 0.1 eV, and their lifetimes, which would smooth peaks and dips, are left out.", "A reflectance is a flat surface's at normal incidence, and the colour is that of its mirror reflection in daylight. They and ε are means over polarisations. The film is free-standing and has that mean ε, and the sunlight is AM1.5G. The sphere is far smaller than the wavelength, and a value for a range is a mean over photon energy.", "r²SCAN puts the filled d bands of Ag too high, so any transitions from them begin too low, in a true metal by some tenths of an eV.", "The lowest plasmon is taken as the first energy at which ε₁ rises through zero with an ε₂ under 2, or under 5 if that zero is sharp. The strongest peak of energy loss can lie far higher. Over 8 eV ε₁ often grazes zero, so the plasmon can be many eV wide, and another zero could have counted. Its energy hasn't been tested against measurement."], "values": {"unscreened_plasma_energy_of_free_electrons_eV": 5.85, "lowest_plasmon_eV": 9.98, "interband_onset_eV": null, "reflectance_percent": {"450 nm": 33, "550 nm": 55, "633 nm": 62, "650 nm": 63}, "permittivity_at_633_nm": {"ε1": -7.2, "ε2": 8.8}, "interband_ε2": {"0.5 eV": 26, "0.75 eV": 7.0, "1 eV": 3.8, "1.25 eV": 6.0, "1.5 eV": 11, "2 eV": 7.8, "3 eV": 5.9, "5 eV": 7.4}, "plasmonic_quality_−ε1/ε2_at_633_nm": 0.83, "colour_CIELAB": {"L*": 79, "a*": 0, "b*": 23, "C*": 23}, "sunlight_absorbed_by_an_opaque_piece_percent": 37, "daylight_through_a_10_nm_film_percent": 51, "absorption_of_a_small_sphere_in_water_um2_per_um3": {"400 to 700 nm": 36, "700 to 1350 nm": 8.4}, "mean_interband_ε2_from_800_to_2500_nm": 8.1}, "structure": {"cell": {"a": 7.121}, "sites": [["Ca", "4a", 0, 0, 0], ["Y", "4b", 0.5, 0.5, 0.5], ["Pd", "4c", 0.25, 0.25, 0.25], ["Ag", "4d", 0.75, 0.75, 0.75]], "relaxed_in": "r²SCAN", "starting_structure": "a calculated one from the Alexandria database"}, "ground_state": {"method": "r²SCAN", "program": "dft", "energy_above_hull_meV_per_atom": 94, "magnetic_order": "none"}, "notes_on_the_results": {"notes": ["The mean ε₁ first rises through zero at 2.81 eV, but with an ε₂ of 5.4 that is too damped to count as a plasmon. The lowest zero that is sharp, or has little loss, is the plasmon at 9.98 eV.", "Up to 8 eV, the mean ε₂ of the transitions between bands has local peaks of 12 at 1.6 eV, 6.1 at 3.1 eV, 7.6 at 4.8 eV and 3.7 at 7.7 eV. It is already over 1 at 0.3 eV, the lowest energy that is looked at, so no onset is given. A clear window, in which it stays under 1 just above the plasmon, is looked for only where the plasmon lies under 5 eV.", "Between 0.5 and 5 eV, a small sphere of it in water absorbs with its most prominent peak at 2.50 eV, where its cross-section for each volume is 51 μm² per μm³ and ε is −2.4 + 5.0i. The sphere's plasmon needs ε₁ near −3.5 and a small ε₂."]}, "run_times": {"this_property": ["r²SCAN single point with independent-particle optics (4 atoms, 9×9×9 k-mesh, 72 bands, k·p interpolation between the k-points): 20 s on 4 vCPUs (Intel Xeon)."]}}